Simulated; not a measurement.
{"formula": "V5Mn6Ga", "space_group": "Immm", "property": "magnetic ground state among collinear orders", "method": {"name": "r²SCAN", "program": "dft", "known_error": "On metals of V to Ni other than oxides and halides in our tests, it told rightly whether a magnet has a net moment or is an antiferromagnet in 82 of 96, made strong magnets' net moments 14% too large on average, and gave moments to 13 of 22 that have no magnetic order. Its competing phases and elements may have used any of our builds. Put on one zero, their energies agreed within 0.13 meV per atom in nine of ten, but about one magnetic run in fifty ended in another state."}, "notes": ["The moments are spins alone, and a site's is that within a sphere whose radius is about 0.4 of its atom's shortest bond.", "A label such as V1 counts that element's sites, in the structure's order.", "The polarisation is averaged over about 0.1 eV.", "Moments that are too large can reverse the polarisation's sign, as they do in iron.", "In our tests r²SCAN made most magnetic metals' net moments too large, a few by over half. A weak moment can be several times too large, and even a large one may not be real.", "r²SCAN's large moments on V made several metals' volumes over 5% too large in our tests."], "caution": "Some of these results are doubtful; see the notes after them.", "values": {"magnetic_order": "ferrimagnetic", "kind_of_order_is_decided_in_this_method": true, "net_moment_μB_per_formula_unit": 4.4, "magnetisation_T": 0.32, "site_moments_μB": {"V1": -1.97, "V2": -2.04, "V3": -2.04, "Mn1": 2.8, "Mn2": 2.84, "Ga": -0.08}, "spin_polarisation_at_fermi_level_percent": 37, "list_of_orders": [{"order": "the ground state's order (spins opposed in all of the Mn1–V1 pairs at 2.56 Å and all of the Mn2–V3 pairs at 2.58 Å)", "energy_meV_per_magnetic_atom": 0}, {"order": "spins opposed in all of the Mn1–V1 pairs at 2.56 Å and 2/3 of the Mn2–V3 pairs at 2.58 Å", "energy_meV_per_magnetic_atom": 196}, {"order": "no moments", "energy_meV_per_magnetic_atom": 349}]}, "structure": {"cell": {"a": 4.23, "b": 5.973, "c": 12.694}, "sites": [["V", "2a", 0, 0, 0], ["V", "4i", 0, 0, 0.3386], ["V", "4j", 0.5, 0, 0.1681], ["Mn", "4h", 0, 0.2577, 0.5], ["Mn", "8l", 0, 0.2473, 0.1683], ["Ga", "2d", 0.5, 0, 0.5]], "relaxed_in": "r²SCAN", "starting_structure": "a calculated one from the Alexandria database"}, "ground_state": {"method": "r²SCAN", "program": "dft", "energy_above_hull_meV_per_atom": 0}, "notes_on_the_results": {"notes": ["By their coarse meshes of k-points, the list's energies can be several meV off.", "Spins are opposed in all of the Mn1–V1 pairs at 2.56 Å and in all of the Mn1–V2 pairs at 2.56 Å.", "This is the lowest state found from 85 collinear starts. The list's distances and energies, per V or Mn atom, are from rougher runs with fewer k-points, on the structure relaxed from parallel spins. Some spins of a parallel start turned over by themselves, so there is no relaxed parallel state to compare with."]}}